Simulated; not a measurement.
{"formula": "CsNaZnS2", "space_group": "C2/c", "property": "band gap", "method": {"name": "HSE06, without phonons or spin–orbit coupling, but for the values that name the coupling", "program": "dft", "known_error": "In our tests on 150 semiconductors to which it gave 1 to 4 eV, HSE06 missed the measured gap by 0.3 eV on average, and was up to about 1 eV too narrow in ionic ones."}, "values": {"band_gap_eV": 3.66, "gap_type": "direct", "valence_top_at": "Γ", "conduction_bottom_at": "Γ", "least_direct_gap_eV": 3.66, "band_gap_with_spin_orbit_eV": 3.65}, "structure": {"cell": {"a": 7.601, "b": 12.242, "c": 6.324, "beta": 118.91}, "sites": [["Cs", "4e", 0, 0.1212, 0.25], ["Na", "4e", 0, 0.7569, 0.25], ["Zn", "4e", 0, 0.4969, 0.25], ["S", "8f", 0.1791, 0.3935, 0.1047]], "relaxed_in": "r²SCAN+rVV10", "starting_structure": "a calculated one, made by putting other elements into a structure from the Materials Project or the Crystallography Open Database and relaxing it with the learned potential PET-OMat"}, "ground_state": {"method": "r²SCAN+rVV10", "program": "dft", "energy_above_hull_meV_per_atom": 0, "band_gap_eV": 3.12, "magnetic_order": "none"}, "notes_on_the_results": {"notes": ["The gap with spin–orbit coupling is HSE06's, less the 0.01 eV that the coupling takes from the gap in r²SCAN on this structure."]}, "run_times": {"this_property": ["HSE06 single point with band energies (10 atoms, 3×3×3 k-mesh, bands at 5 k-points): 10 s on 16 vCPUs (Intel Xeon).", "r²SCAN single point, 2 runs (10 atoms): 9 s (36 k-points) and 20 s (150 k-points) on 4 vCPUs (Intel Xeon).", "r²SCAN single point with band energies (10 atoms, 36 k-points, bands at 97 k-points): 5 s on 16 vCPUs (Intel Xeon).", "r²SCAN single point with band energies (10 atoms, 36 k-points, bands at 5 k-points): 9 s on 4 vCPUs (Intel Xeon).", "r²SCAN+SOC single point with band energies (10 atoms, 36 k-points, with a search for the band edges over many further k-points): 10 s on 16 vCPUs (Intel Xeon).", "Together these used 9.2 vCPU-minutes.", "Of these, the runs added for a study of the band edges with spin–orbit coupling (methods run: r²SCAN, r²SCAN+SOC) used 6.5 vCPU-minutes.", "A calculation may also rest on runs that weren't added for it."]}}